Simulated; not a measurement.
{"formula": "Zr5Pb3Ge", "space_group": "P6_3/mcm", "property": "orbital make-up of the electronic states", "method": {"name": "r²SCAN, with Löwdin's projections of the states", "program": "our DFT code", "known_error": "In our tests on 61 crystals, our DFT code and VASP agreed within 0.05 eV on a centre and 1 point on a share nine times in ten, but another choice of orbitals often changes a share by 10 to 60% of itself, and typically moves a centre by 0.1 eV, or by 0.3 for an early metal's d and 0.7 for a metal's p."}, "notes": ["Our DFT code projects the states on free atoms' orbitals, made orthogonal by Löwdin's method, and our own script averages over energy, so counts and shares are approximate.", "A shell's centre is the mean energy of the middle 80% of its filled states, over all its element's atoms, and its marks are the means around their 10% and 90% points. Its count includes its share of the bonds, so a formally empty shell has one too.", "Energies are from the Fermi level, and states are counted down to −17 eV. A shell may have gaps between its marks, so its centre is a mean and needn't be a level. Weight in a distant band can pull a mark far out, and the centre too.", "Densities of states are of both spins, and are converged to about 5%, except beside narrow peaks and in dips. Those at the Fermi level are averaged over about 0.1 eV, so beside a steep edge they take in its tail.", "The rest of the states lies in shells that aren't named, such as most elements' outer s, or in no orbital, as between the atoms. Most metals' empty p shells aren't projected on, so their neighbours' counts and shares take in part of that weight.", "These states are calculated without spin–orbit coupling, which would split Pb 6p."], "structure": {"cell": {"a": 8.802, "c": 5.958}, "sites": [["Zr", "4d", "1/3", "2/3", 0], ["Zr", "6g", 0.2597, 0, 0.25], ["Pb", "6g", 0.6071, 0, 0.25], ["Ge", "2b", 0, 0, 0]], "relaxed_in": "r²SCAN", "starting_structure": "a calculated one from the Open Quantum Materials Database"}, "values": {"filled_shells": {"Zr 4d": {"electrons_per_atom": 3.1, "centre_eV": -1.72, "lower_mark_eV": -5.5, "upper_mark_eV": -0.3}, "Pb 6s": {"electrons_per_atom": 1.4, "centre_eV": -9.14, "lower_mark_eV": -10.1, "upper_mark_eV": -6.8}, "Pb 6p": {"electrons_per_atom": 2.9, "centre_eV": -2.57, "lower_mark_eV": -4.6, "upper_mark_eV": -1.0}, "Ge 4s": {"electrons_per_atom": 1.3, "centre_eV": -9.0, "lower_mark_eV": -10.6, "upper_mark_eV": -6.1}, "Ge 4p": {"electrons_per_atom": 2.9, "centre_eV": -3.02, "lower_mark_eV": -5.8, "upper_mark_eV": -1.1}}, "states_at_the_fermi_level_per_eV_per_atom": 0.56, "mean_states_per_eV_per_atom_in_ranges_from_the_fermi_level": {"−1.5 to 0 eV": 0.75, "−0.3 to 0 eV": 0.74, "0 to 0.3 eV": 0.43, "0 to 1.5 eV": 0.49}, "shares_at_the_fermi_level_percent": {"Zr 4d": 83, "Pb 6p": 7, "Ge 4p": 5, "Pb 6s": 1, "the rest": 4}, "states_at_the_fermi_level_per_eV_per_atom_of_its_element": {"Zr 4d": 0.83, "Pb 6s": 0.01, "Pb 6p": 0.12, "Ge 4s": 0.009, "Ge 4p": 0.23}}, "ground_state": {"method": "r²SCAN", "program": "our DFT code", "energy_above_hull_meV_per_atom": 0, "magnetic_order": "none"}, "notes_on_the_results": {"notes": ["Within 1.5 eV of the Fermi level the density of states, per eV and atom and averaged over about 0.1 eV, is highest (0.97) at −1.10 eV. Within 1.5 eV of the Fermi level it is lowest (0.35) at +0.65 eV."]}, "run_times": {"this_property": ["Our DFT code, r²SCAN single point with density of states (18 atoms, 150 k-points, 891-point k-mesh for the density of states): 37 s on 16 vCPUs (AMD EPYC)."]}}